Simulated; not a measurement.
{"material": "amorphous Sb₂₉Te₇₁", "nominal_atomic_percent": {"Sb": 29.0, "Te": 71.0}, "how_its_cells_were_made": "A learned potential (a NEP) cooled 6 melts of about 100 atoms (starting temperature 1200 K) at 0.7 to 2.1 K/ps, under 0.3 GPa, and another, PET-MAD, annealed them. VASP, in r²SCAN+rVV10 without spin, then relaxed each glass's atoms and volume at 0 K. The melts were cooled under a load, which was chosen to bring six trial glasses near their measured densities. So fast a quench leaves more disorder than a real glass has, and the composition may really crystallise or unmix.", "cells": 6, "density": {"method": "The volume that VASP's r²SCAN+rVV10 gave after the learned potential's quench.", "known_error": "It was about 4% under the measured density in 32 chalcogenide glasses and films.", "g_per_cm3": 5.87}, "thermal_conductivity": {"method": "Calculated by the harmonic theory of Allen and Feldman, in r²SCAN+rVV10 without spin, by our plane-wave PAW DFT code. That relaxed each cell's atoms again at its volume, to 0.003 eV/Å, and found its force constants by perturbation theory, at 300 eV and Γ. They were interpolated to 4×4×4 wavevectors, with the long-ranged forces of the Born charges. Those forces are left out in cells 2, 3, 4 and 6, where the filled and empty levels at that k-point, which may be a defect's, lie within 0.5 eV, and the levels there are smeared by 0.05 eV. A mode's diffusivity sums its couplings to the others by the heat flux, and we gave that sum's delta function a Gaussian's standard deviation of 0.24 to 0.27 meV, which is four spacings of the lower half of the modes. The modes have Bose–Einstein statistics, and the structure is frozen at every temperature. Anharmonicity, the long free paths of sound waves, any electrons' heat and a film's interfaces are left out.", "known_error": "It usually reads low, and it failed its check on changes. For about 35 chalcogenide glasses and films at room temperature, it gave a median of about 0.75 of the measured value, and 0.6 to 1.15 for eight in ten. Most bulk selenides read about 0.7, as did Ge₂Sb₂Te₅, the best-measured film, while one laboratory's films and two Te-rich glasses mostly read high. It followed the changes among bulk Ge–Ga–Se glasses, but among like tellurides it did worse than assuming none. Other temperatures are unchecked, and many such glasses soften or crystallise below 600 K.", "numerical_tests": "In tests on about ten chalcogenide cells, another k-point moved the value at 300 K by up to 4%, and the recommended 500 eV by about 1% at most. Leaving out the Born charges' forces lowered it by 2 to 6%. VASP's force constants, with our own sum, gave 7% more in one cell. Twice the atoms moved GeSe₂'s by −1 ± 3%.", "cautions": ["Some of these results are doubtful; see the notes after them."], "at_300_k_w_per_m_k": 0.156, "its_standard_error_over_the_cells": 0.005, "by_cell_at_300_k_w_per_m_k": {"1": 0.16, "2": 0.135, "3": 0.159, "4": 0.155, "5": 0.16, "6": 0.167}, "thermal_diffusivity_at_300_k_mm2_per_s": 0.137, "by_temperature_w_per_m_k": {"100 K": 0.146, "150 K": 0.152, "200 K": 0.154, "250 K": 0.156, "300 K": 0.156, "400 K": 0.157, "500 K": 0.157, "600 K": 0.157}, "notes_on_the_results": {"cautions": ["In cells 1, 3 and 6, some interpolated modes away from Γ are imaginary, and are left out."]}}, "minimum_thermal_conductivity": {"method": "Cahill and Pohl's formula, for comparison, with the speeds of sound from Voigt's averages of VASP's r²SCAN+rVV10 elastic constants. For those a learned potential proposed how the ions follow a strain.", "known_error": "It reads high. For about 35 chalcogenides, the value at 300 K was a median 1.3 times the measured one, and 1.1 to 2.1 for eight in ten. Such cells' Young's moduli average about 14% under the measured ones, so the speeds are probably a little low.", "longitudinal_and_transverse_speeds_km_per_s": [2.21, 1.17], "at_300_k_w_per_m_k": 0.23, "at_high_temperature_w_per_m_k": 0.23}, "thermodynamics": {"method": "Our harmonic sums over the same r²SCAN+rVV10 modes of our DFT code, at constant volume.", "known_error": "They weren't checked against measurements. They leave out anharmonicity, expansion, the glass transition and the configurational entropy.", "heat_capacity_j_per_g_k": {"100 K": 0.17, "150 K": 0.184, "200 K": 0.19, "250 K": 0.193, "300 K": 0.194, "400 K": 0.196, "500 K": 0.197, "600 K": 0.197}, "vibrational_entropy_at_300_k_j_per_k_and_mole_of_atoms": 51.3, "zero_point_energy_mev_per_atom": 16.3}, "vibrations": {"method": "Our sums over the same harmonic r²SCAN+rVV10 modes and Allen–Feldman diffusivities of our DFT code, with the cells pooled. A participation ratio is 1 where all atoms share a mode's energy equally.", "known_error": "They weren't checked against measurements. In four cells of various glasses, VASP's wavenumbers agreed within about 5 cm⁻¹ (root mean square). So small a cell describes the lowest band poorly, and overstates a localised mode's participation ratio.", "columns": ["per cent of the modes", "their mean diffusivity in mm²/s", "per cent of the conductivity at 300 K", "their mean participation ratio at Γ", "per cent of the infrared intensity at Γ, by the Born charges of cells 1 and 5"], "by_wavenumber_per_cm": {"0 to 20": [4.1, 0.455, 13.8, 0.46, 1.7], "20 to 40": [13.7, 0.264, 26.9, 0.52, 6.6], "40 to 60": [17.2, 0.184, 23.4, 0.51, 13.2], "60 to 80": [16.6, 0.132, 16.2, 0.44, 15.4], "80 to 100": [10.8, 0.082, 6.5, 0.28, 15.6], "100 to 120": [7.6, 0.061, 3.4, 0.2, 18.5], "120 to 140": [9.6, 0.063, 4.4, 0.26, 16.1], "140 to 160": [12.0, 0.049, 4.2, 0.25, 8.7], "160 to 180": [8.1, 0.022, 1.2, 0.15, 3.9], "180 to 200": [0.3, 0.002, 0.0, 0.04, 0.3]}}, "notes_on_the_results": {"remarks": ["4 of the 6 melts showed Bragg peaks at first, and ended amorphous only when cooled again, faster."]}, "run_times": ["r²SCAN+rVV10 relaxation, perturbation theory with a field and Allen–Feldman sums in our DFT code, 2 runs (97 atoms): 2,817 to 2,963 s each on 16 vCPUs (AMD EPYC).", "r²SCAN+rVV10 relaxation, perturbation theory and Allen–Feldman sums in our DFT code, 4 runs (97 to 103 atoms): 2,824 to 3,397 s each on 16 vCPUs (AMD EPYC)."]}